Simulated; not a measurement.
{"formula": "TaWMo6", "space_group": "P4/mmm", "property": "Bader charges", "method": {"name": "r²SCAN, with Bader's analysis of the density", "program": "our DFT code", "known_error": "In our tests on over 100 crystals, our DFT code's and VASP's mean charges of an element differed by 0.01 e in the median, and by about 0.3 e at most, in perchlorates, where our DFT code's match a calculation with all the electrons."}, "notes": ["Sites are numbered by element in the order of the structure's list, and are given only where an element's atoms differ by 0.05 e or more.", "A Bader charge is not an oxidation state: in a salt it's usually smaller, and in an alloy it also counts how the atoms share the space.", "Our own script averages the atoms' charges, and gives any maximum of the density on a bond between two like atoms of a non-metal or metalloid to those atoms.", "Electrons between the atoms, as in an electride, count as an atom's unless the density has a maximum there.", "The values leave out spin–orbit coupling."], "values": {"mean_charges_e": {"Ta": 0.6, "W": -0.2, "Mo": -0.07}, "charges_of_unlike_sites_e": {"Mo1": 0.1, "Mo2": 0.0, "Mo3": -0.13}, "mean_basin_volumes_Å3": {"Ta": 14.9, "W": 17.1, "Mo": 15.9}}, "structure": {"cell": {"a": 4.481, "c": 6.342}, "sites": [["Ta", "1a", 0, 0, 0], ["W", "1d", 0.5, 0.5, 0.5], ["Mo", "1b", 0, 0, 0.5], ["Mo", "1c", 0.5, 0.5, 0], ["Mo", "4i", 0, 0.5, 0.2525]], "relaxed_in": "r²SCAN", "starting_structure": "a calculated one from the Open Quantum Materials Database"}, "ground_state": {"method": "r²SCAN", "program": "our DFT code", "energy_above_hull_meV_per_atom": 6, "magnetic_order": "none"}, "run_times": {"this_property": ["Our DFT code, r²SCAN single point with Bader charges (8 atoms, 720 k-points): 25 s on 4 vCPUs (AMD EPYC)."]}}